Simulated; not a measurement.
{"formula": "WSe2", "space_group": "P6_3/mmc", "property": "a dopant's or impurity's charge states, levels and formation energy", "of": {"defect": "interstitial P"}, "series": ["Guests between the atoms in WSe2 (P6_3/mmc)", "P between the atoms in different crystals"], "results": {"r²SCAN+rVV10": {"method": {"name": "r²SCAN+rVV10 supercell at one k-point, searched from several starting structures in PBEsol, corrected for its size, and set against HSE06's band edges, with the energies of the states that are stable or nearly so from a larger supercell of 114 atoms at four k-points", "program": "VASP 6.6.1 for the supercells and the alignment of the band edges, and our DFT code for the host's permittivities, gap in HSE06 and competing phases, with our own scripts for the search, the relaxations and the size correction", "known_error": "As it's run here, against 10 measured levels of interstitials (all in Si or Ge), this method was 0.08 eV off on average, or 7% of the gap (18% at worst), where guessing mid-gap is 27% off. Any that it didn't find in the gap (2) count as at its edge. That passed our mark. The tests of the method as it's run here weren't blind: the calculation, and our rules for which values count, were refined after results on those cases had been seen, though nothing was fitted to them. Formation energies were checked only for 8 interstitial 3d metals in Si, and were 0.43 eV (16%) from measured ones on average, and mostly too low.", "formation_energies": "They are VASP's, all raised by 0.02 eV, which is our DFT code's difference from it on single points at a charge of −1, each with its own elements. That is because VASP's PAW files here are lighter."}, "values": {"host_band_gap_in_HSE06_eV": 1.5, "stable_charges": [1, 0, -1], "transition_levels": [{"charges": "+1/0", "above_valence_band_eV": 0.1, "below_conduction_band_eV": 1.41}, {"charges": "0/-1", "above_valence_band_eV": 0.23, "below_conduction_band_eV": 1.27}], "formation_energy_with_fermi_level_at_valence_band_top_eV": {"+1": 3.01, "0": 3.1, "-1": 3.34}, "formation_energy_with_fermi_level_in_mid_gap_eV": 2.59, "growth_for_these_energies": {"favours_the_defect": "most", "chemical_potentials_from_elements_at_0_K_eV": {"P": 0.0}, "in_equilibrium_with": ["elemental P"]}, "unpaired_electrons": {"+1": 0, "0": 1, "-1": 0}}, "bader_charges": {"method": "Bader's partition of r²SCAN+rVV10's density in our DFT code, on VASP's structures and spins, in units of e. They are usually much smaller than formal charges.", "by_the_cell's_charge": {"+1": {"guest": -0.31, "nearest_neighbours": [{"element": "W", "count": 3, "mean_charge": 1.16, "in_the_perfect_crystal": 1.18}, {"element": "Se", "count": 1, "mean_charge": -0.15, "in_the_perfect_crystal": -0.59}]}, "0": {"guest": -0.33, "nearest_neighbours": [{"element": "W", "count": 3, "mean_charge": 1.15, "in_the_perfect_crystal": 1.18}, {"element": "Se", "count": 1, "mean_charge": -0.28, "in_the_perfect_crystal": -0.59}]}, "−1": {"guest": -0.3, "nearest_neighbours": [{"element": "W", "count": 3, "mean_charge": 1.13, "in_the_perfect_crystal": 1.18}, {"element": "Se", "count": 1, "mean_charge": -0.5, "in_the_perfect_crystal": -0.59}]}}}, "second_code": {"method": "Our DFT code repeated the stable states in r²SCAN+rVV10 as single points on VASP's structures and spins, with its own PAW files and its own energies of the elements. It then searched each for a lower electronic state, with the spin free and the atoms held. The structures, the band edges, any change in a larger supercell and any hydrogen-like estimate are taken from the first calculation, so those aren't checked.", "levels_above_valence_band": {"(+1/0)": {"VASP_eV": 0.1, "dft_eV": 0.1, "difference_as_percent_of_the_gap": 0.3}, "(0/−1)": {"VASP_eV": 0.23, "dft_eV": 0.24, "difference_as_percent_of_the_gap": 0.3}}, "formation_energy_from_the_elements_in_mid_gap": {"VASP_eV": 2.57, "dft_eV": 2.58, "difference_as_percent": 0.7}, "search_by_charge": {"+1": "It found no state more than 0.05 eV lower.", "0": "It found no state more than 0.05 eV lower.", "−1": "It found no state more than 0.05 eV lower."}}}, "HSE06": {"method": {"name": "HSE06 supercell at one k-point, with the atoms relaxed from where r²SCAN+rVV10 left them after a search in PBEsol, and corrected for its size, with r²SCAN+rVV10's changes of energy in a larger supercell of 114 atoms at four k-points", "program": "Our DFT code, after the semilocal runs in VASP 6.6.1, with our own scripts for the search, the relaxations and the size correction", "known_error": "As it's run here, against 9 measured levels of interstitials (all in Si or Ge), this method was 0.13 eV off on average, or 12% of the gap (28% at worst), where guessing mid-gap is 26% off. Any that it didn't find in the gap (2) count as at its edge. That missed our pass mark, since it lacked over a fifth of the levels. It gave no value for 1 more. The tests of the method as it's run here weren't blind: the calculation, and our rules for which values count, were refined after results on those cases had been seen, though nothing was fitted to them."}, "values": {"host_band_gap_eV": 1.51, "stable_charges": [0, -1], "transition_levels": [{"charges": "0/-1", "above_valence_band_eV": 0.37, "below_conduction_band_eV": 1.14}]}}, "DD-RSH-CAM": {"method": {"name": "DD-RSH-CAM supercell at one k-point, with the atoms relaxed from where r²SCAN+rVV10 left them after a search in PBEsol, and corrected for its size, with r²SCAN+rVV10's changes of energy in a larger supercell of 114 atoms at four k-points", "program": "Our DFT code, after the semilocal runs in VASP 6.6.1, with our own scripts for the search, the relaxations and the size correction", "known_error": "As it's run here, against 9 measured levels of interstitials (all in Si or Ge), this method was 0.23 eV off on average, or 20% of the gap (54% at worst), and mostly too high, where guessing mid-gap is 26% off. Any that it didn't find in the gap (2) count as at its edge. That missed our pass mark, since it lacked over a fifth of the levels. It gave no value for 1 more. The tests of the method as it's run here weren't blind: the calculation, and our rules for which values count, were refined after results on those cases had been seen, though nothing was fitted to them."}, "values": {"host_band_gap_eV": 1.51, "stable_charges": [0, -1], "transition_levels": [{"charges": "0/-1", "above_valence_band_eV": 0.41, "below_conduction_band_eV": 1.1}], "capture_of_a_carrier": {"charge_before": 0, "captures": "electron", "zero_phonon_line_eV": 1.1, "relaxation_energy_eV": 0.08, "mean_phonon_energy_meV": null, "huang_rhys_factor": null, "classical_barrier_to_nonradiative_capture_eV": null, "emission_peak_if_radiative_eV": 1.02, "emission_width_at_300_K_eV": 0.15}}}}, "formation_energy_from_the_elements_in_mid_gap": {"about": "The guest comes from its element at 0 K, and any atom that it replaces returns to its own, so no compound limits their chemical potentials. The Fermi level is in the middle of HSE06's gap, and each method has its own lowest charge there. The elements have r²SCAN's structures and magnetic orders in each method, but for weak moments and moves worth under 0.05 eV, and any change that r²SCAN found in a larger supercell is added in each. Unless it's noted otherwise, the r²SCAN and rev-vdW-DF2 values are VASP's, shifted by our DFT code's difference from it on single points in r²SCAN. The HSE06 value comes from the same code and supercells as its levels, with no dispersion forces. The rev-vdW-DF2 value comes from single points in VASP on r²SCAN's structures and spins, at each charge within 0.5 eV of the lowest in r²SCAN. HSE06's and rev-vdW-DF2's formation energies haven't been checked against measurements.", "r²SCAN+rVV10": {"program": "VASP, shifted towards our DFT code", "charge": -1, "energy_eV": 2.58}, "HSE06": {"program": "our DFT code", "charge": -1, "energy_eV": 2.64, "by_charge_with_fermi_level_at_valence_band_top_eV": {"0": 3.02}}, "rev-vdW-DF2": {"program": "VASP, shifted towards our DFT code", "charge": -1, "energy_eV": 2.53}}, "explaining_quantities": {"about": "These are for the first supercell, and the charges that came out stable, except those whose energy is only an estimate. Each functional relaxes from the last one's structure, and stops once it's predicted to gain under 8 meV more (16 in r²SCAN, after its first step), so distances may be a few hundredths of an Å off its own minimum, or still the last one's. One k-point can split bonds that should be equal, by as much as 6% for a soft centre in a narrow gap, and so a splitting of that size doesn't show a real distortion. A guest's move off its site may be false too. Orbitals are Kohn–Sham ones at the supercell's one k-point, which misses the band edges, and count from that functional's own valence-band top with no correction for the cell's charge, so they aren't transition levels. The nearest atoms needn't all be bonded.", "host_band_edges_on_r²SCAN+rVV10's_structure_with_the_mean_potentials_aligned": {"r²SCAN+rVV10": {"valence_band_top_eV": 0.0, "conduction_band_bottom_eV": 1.12}, "HSE06": {"valence_band_top_eV": -0.2, "conduction_band_bottom_eV": 1.3}}, "host_static_permittivity_in_r²SCAN_principal_values": [6.3, 14.6, 14.6], "r²SCAN+rVV10": {"moments_and_shares": "within VASP's atomic spheres", "by_charge": {"+1": {"nearest_atoms_Å": {"Se": [2.09], "W": [2.29, 2.29, 2.46]}, "largest_move_of_a_host_atom_Å": 1.31, "the_cell's_moment_μB": 0, "highest_filled_orbital": {"eV": -0.31, "percent_on_the_guest": 0}, "lowest_empty_orbital": {"eV": 0.48, "percent_on_the_guest": 5}}, "0": {"nearest_atoms_Å": {"Se": [2.08], "W": [2.34, 2.34, 2.37]}, "largest_move_of_a_host_atom_Å": 1.3, "the_cell's_moment_μB": 1, "moment_on_the_guest_μB": 0.0, "highest_filled_orbital": {"eV": -0.15, "percent_on_the_guest": 1}, "lowest_empty_orbital": {"eV": 0.22, "percent_on_the_guest": 1}}, "-1": {"nearest_atoms_Å": {"Se": [2.06], "W": [2.35, 2.35, 2.35]}, "largest_move_of_a_host_atom_Å": 1.25, "the_cell's_moment_μB": 0, "highest_filled_orbital": {"eV": 0.16, "percent_on_the_guest": 1}, "lowest_empty_orbital": {"eV": 1.48, "percent_on_the_guest": 0}}}}, "HSE06": {"moments_and_shares": "Hirshfeld's and Voronoi's, in our DFT code", "by_charge": {"0": {"nearest_atoms_Å": {"Se": [2.08], "W": [2.34, 2.34, 2.37]}, "largest_move_of_a_host_atom_Å": 1.3, "the_cell's_moment_μB": 1, "moment_on_the_guest_μB": 0.04, "highest_filled_orbital": {"eV": -0.19, "percent_on_the_guest": 1}, "lowest_empty_orbital": {"eV": 0.55, "percent_on_the_guest": 5}}, "-1": {"nearest_atoms_Å": {"Se": [2.05], "W": [2.35, 2.36, 2.36]}, "largest_move_of_a_host_atom_Å": 1.25, "the_cell's_moment_μB": 0, "highest_filled_orbital": {"eV": 0.09, "percent_on_the_guest": 5}, "lowest_empty_orbital": {"eV": 1.92, "percent_on_the_guest": 0}}}}, "DD-RSH-CAM": {"moments_and_shares": "Hirshfeld's and Voronoi's, in our DFT code", "by_charge": {"0": {"nearest_atoms_Å": {"Se": [2.08], "W": [2.34, 2.34, 2.37]}, "largest_move_of_a_host_atom_Å": 1.31, "the_cell's_moment_μB": 1, "moment_on_the_guest_μB": 0.04, "highest_filled_orbital": {"eV": -0.17, "percent_on_the_guest": 1}, "lowest_empty_orbital": {"eV": 0.59, "percent_on_the_guest": 5}}, "-1": {"nearest_atoms_Å": {"Se": [2.05], "W": [2.35, 2.36, 2.36]}, "largest_move_of_a_host_atom_Å": 1.26, "the_cell's_moment_μB": 0, "highest_filled_orbital": {"eV": 0.12, "percent_on_the_guest": 5}, "lowest_empty_orbital": {"eV": 1.91, "percent_on_the_guest": 0}}}}}, "structure": {"host": {"relaxed_in": "r²SCAN+rVV10", "relaxed_by": "our DFT code", "cell": {"a": 3.3, "c": 13.151}, "sites": [["W", "2c", "1/3", "2/3", 0.25], ["Se", "4f", "1/3", "2/3", 0.6234]], "starting_structure": "a measured one from the Crystallography Open Database"}, "defect_in_r²SCAN+rVV10": {"supercell_vectors_Å": [[9.9, 0.0, 0.0], [4.95, 8.574, 0.0], [0.0, 0.0, 13.151]], "the_16_nearest_atoms_from_the_guest_by_charge_Å": {"+1": [["Se", -0.01, 1.2, -1.71], ["W", 1.77, -0.73, 1.26], ["W", -1.78, -0.7, 1.26], ["W", -0.01, 2.24, 1.01], ["Se", -0.01, 0.33, 2.8], ["Se", 1.63, -2.53, -0.52], ["Se", -1.66, -2.51, -0.51], ["Se", 3.27, 0.32, -0.51], ["Se", -3.31, 0.31, -0.51], ["W", -0.01, -3.45, 1.17], ["Se", 1.72, 3.29, -0.54], ["Se", -1.76, 3.29, -0.55], ["W", 3.29, 2.23, 1.13], ["W", -3.3, 2.22, 1.13], ["Se", -1.67, -2.58, 2.89], ["Se", 1.64, -2.6, 2.89]], "0": [["Se", 0.19, -0.2, -2.07], ["W", -1.7, -1.03, 1.24], ["W", 0.03, 1.98, 1.24], ["W", 1.75, -1.02, 1.23], ["Se", 0.02, -0.02, 2.86], ["Se", -1.61, 2.82, -0.52], ["Se", -3.25, -0.04, -0.52], ["Se", 1.65, 2.81, -0.52], ["Se", -1.63, -2.86, -0.51], ["Se", 3.3, -0.04, -0.51], ["Se", 1.68, -2.86, -0.51], ["W", -3.26, 1.87, 1.13], ["W", 3.32, 1.88, 1.13], ["W", 0.02, -3.81, 1.14], ["Se", -1.68, 2.85, 2.84], ["Se", -3.32, -0.01, 2.84]], "-1": [["Se", 0.01, -0.01, -2.06], ["W", -1.72, -0.99, 1.25], ["W", 1.72, -1.0, 1.26], ["W", -0.01, 1.99, 1.25], ["Se", -0.01, 0.0, 2.88], ["Se", 3.25, -0.02, -0.51], ["Se", 1.61, 2.83, -0.51], ["Se", 1.63, -2.82, -0.51], ["Se", -1.63, 2.83, -0.51], ["Se", -1.66, -2.82, -0.51], ["Se", -3.27, -0.03, -0.51], ["W", -0.01, -3.79, 1.14], ["W", 3.29, 1.9, 1.13], ["W", -3.29, 1.89, 1.14], ["Se", 1.7, 2.88, 2.84], ["Se", 3.34, 0.03, 2.84]]}}}, "notes": {"on all the methods": ["Charges from +1 to −3 were calculated, in a supercell of 54 atoms whose images lie 9.9 Å apart. There, at one mean-value k-point, away from Γ, VASP relaxed 69 defect structures with PBEsol, and then, with r²SCAN+rVV10, the best at each charge that the defect held. A relaxation stops, often at its first step in the second functional, once it is predicted to gain under 4 meV more in the first or 8 meV in the second (16 after its first step), and that gain is counted. One that runs out of steps may have up to 50 meV left. The size correction (after Kumagai and Oba) uses a static permittivity of 6.4 to 14.6 by axis. That correction takes the crystal as uniform, and served for the search's comparisons of sites, structures and spins in PBEsol and r²SCAN+rVV10, and for relaxation energies. For the formation energies and levels it was then replaced, in each functional and supercell, by a like correction for a Gaussian charge in a stack of dielectric slabs, one for each layer, with 0.7 Å of vacuum between them and the same overall permittivities. That includes a dipole across the nearest gap between layers, whose size was matched to the far atoms' potentials. None of the tests against measurements used the slabs. Of the structures in PBEsol, 36 began from random places, at charges of +1, 0 and −1. Where PBEsol left other forms near the best there, the lowest few were relaxed in r²SCAN+rVV10 too. Last, six in PBEsol began from the best structure of a nearby charge. That stage found no clearly lower state that is counted.", "Each layer's mean position in its plane was held, since in a supercell one defect can make whole layers slide, as it couldn't in a large crystal.", "Only its likeliest places and some random ones were calculated, so a lower one may have been missed.", "A guest that takes a host atom's site, and leaves that atom between the others, can count as this defect too, but the search often misses such forms. The values aren't compared with those of the two as separate defects, which may cost less.", "Only the nearest neighbours are listed, so longer bonds may be left out.", "Every value leaves out spin–orbit coupling, which in r²SCAN+rVV10 narrows the host's gap by 0.08 eV (7%).", "The host was relaxed with its symmetry kept. On a coarser k-mesh that both codes took, VASP's gap with the supercell's PAW files differs from our DFT code's in HSE06 by +0.019 eV (+1.3%), and in DD-RSH-CAM by +0.040 eV (+2.7%).", "DD-RSH-CAM's share of exact exchange comes from the electronic permittivity in r²SCAN, and wasn't made self-consistent. Fitted to the screening in the random-phase approximation on r²SCAN's bands, its inverse range is 1.36 Å⁻¹.", "The search can still miss a lower structure. In 91 settled defects of a random sample, twelve further random starting structures at each charge that they held lowered the least energy at some Fermi level by over 0.1 eV in 11, in r²SCAN's first supercell. The median of those falls was 0.4 eV (17% of the gap), and the largest 1.9 eV. Counting unstable charges too, 27 of 424 states fell by over 0.1 eV. This record's values include no such further random structures.", "To scale any error here, 0.1 eV is 6.7% of this crystal's gap in HSE06. The tests and other runs of ours that the methods' notes cite mostly used earlier builds of the programs."], "on r²SCAN+rVV10": ["Aligned by the mean electrostatic potential, HSE06's valence-band top lies 0.20 eV below r²SCAN+rVV10's, and its conduction-band bottom 0.18 eV above r²SCAN+rVV10's, whose gap is 1.12 eV with the supercell's settings. Unless it is said below, a deep level stays put while those edges move, so its depth changes by that edge's shift.", "With r²SCAN+rVV10, VASP also relaxed the states that are stable or nearly so in a larger supercell, of 114 atoms whose images lie 14.4 Å apart, and corrected them likewise. That changed their energies by −0.08 eV at +1, −0.03 eV at 0 and −0.07 eV at −1. In that cell they and the perfect crystal were last relaxed with four k-points in place of one, which by itself changed their energies by up to 0.01 eV, except that a state with a trapped or a widely spread carrier kept one, and takes that change from a state without it. The results include those changes, while the structures and the relaxation that follows a capture are the first cell's. Any other charge takes the change of the nearest one that was repeated. Counting from the valence-band top, the first cell alone gave (+1/0) at 0.05 eV; (0/−1) at 0.28 eV.", "At a charge of 0 the hole has a wide orbital made of the band's own states, so that hole's energy is counted from the valence-band top, and moves with it from r²SCAN to HSE06.", "At a charge of −1, it has 1 Se at 2.06 Å and 3 W at 2.35 Å, and one Se atom has moved 1.2 Å away from it, and two Se have formed a bond of 2.86 Å. At a charge of 0, with one unpaired electron and 55% of the atoms' spin on one Se and one W, it has 1 Se at 2.08 Å and 3 W at 2.34 to 2.37 Å, and one Se atom has moved 1.3 Å away from it, and two Se have formed a bond of 2.73 Å. At a charge of +1, it has 1 Se at 2.09 Å and 3 W at 2.29 to 2.46 Å, and one Se atom has moved 1.3 Å away from it, and two Se have formed a bond of 2.70 Å.", "The following capture's numbers are only for information, and aren't settled, since a carrier has a wide orbital, which so small a cell confines. At a charge of 0 the defect can capture an electron from the conduction-band bottom, which frees 1.27 eV. The atoms then move, by 2.5 amu^½ Å in mass-weighted distance, and give 0.08 eV to phonons, so the emission peaks at 1.19 eV. They relax too little within the cell for the phonons' energy to be told from noise, but by a classical estimate the band is 0.15 eV wide at half its height at 300 K. As it came, that energy is 32 meV, for a Huang–Rhys factor of 2.4, which is only for information. The two states' parabolas cross 4.7 eV up, which is the classical barrier to capture without light. Any error in HSE06's gap passes into these energies.", "With the Fermi level at the valence-band top, the formation energy is 7.62 eV at a charge of −2 and 9.60 eV at −3. By these runs those charges are never stable, and in a larger cell the defect may not keep them.", "The level (+1/0) lies so near the valence-band top that the charge +1 may not be stable. The charge 0 is stable by only 0.07 eV, which is within this method's error, so it may not be stable at all.", "The chemical potentials rest on energies at 0 K in r²SCAN+rVV10, by our DFT code, of the elements, the host and any competing phases, each relaxed within its symmetry and searched for lower magnetic states in small cells. Those phases were picked from lists of known and predicted crystals by earlier calculations and learned potentials' estimates, so one may have been missed. Unmeasured cells that seem to be only the host with a little of the guest weren't counted."], "on HSE06": ["Our DFT code then relaxed the perfect cell and six of the defect's structures in HSE06, on the same lattice but without dispersion forces. The perfect cell's atoms moved by up to 0.01 Å, which gained 0.03 eV, and the defect's structures were given the same moves beforehand. The valence-band top and the gap of 1.51 eV are HSE06's by our DFT code for the crystal's own cell, whose atoms were relaxed likewise, but on a k-mesh and with its symmetry kept. That widened the gap by 0.01 eV.", "At each structure's end our DFT code searched for a lower electronic state, with the net spin free. The atoms were held in that search, so it can miss a state that is lower only once they have moved. For the states that count it found none more than 0.03 eV lower.", "With r²SCAN+rVV10, VASP also relaxed the states that are stable or nearly so in a larger supercell, of 114 atoms whose images lie 14.4 Å apart, and corrected them likewise. That changed their energies by −0.08 eV at +1, −0.03 eV at 0 and −0.07 eV at −1. In that cell they and the perfect crystal were last relaxed with four k-points in place of one, which by itself changed their energies by up to 0.01 eV, except that a state with a trapped or a widely spread carrier kept one, and takes that change from a state without it. HSE06 wasn't run in that cell, and its energies at those charges are given the same changes. Any other charge takes the change of the nearest one that was repeated.", "No positive state was found to be stable in the gap (though the crossing (+1/0) lies only 0.10 eV inside the valence band).", "Counting from the valence-band top, the study from r²SCAN+rVV10's energies, in HSE06's gap of 1.50 eV on r²SCAN's structure, has (+1/0) at 0.10 eV; (0/−1) at 0.24 eV.", "At a charge of −1, it has 1 Se at 2.05 Å and 3 W at 2.36 Å, and one Se atom has moved 1.3 Å away from it, and two Se have formed a bond of 2.86 Å. At a charge of 0, with one unpaired electron and 44% of the atoms' spin on one Se, it has 1 Se at 2.08 Å and 3 W at 2.34 to 2.37 Å, and one Se atom has moved 1.3 Å away from it, and two Se have formed a bond of 2.74 Å.", "At a charge of +1 it can rearrange, but the best such structure that was found misses being stable by 0.10 eV where it comes nearest: it has 1 Se at 2.08 Å and 3 W at 2.29 to 2.46 Å, and one Se atom has moved 1.3 Å away from it, and two Se have formed a bond of 2.71 Å.", "The defect's own relaxation in HSE06 gained 0.01 eV at +1, 0.01 eV at 0, 0.01 eV at −1, 0.01 eV at −2 and 0.01 eV at −3.", "By the forces that set off that motion, the phonons' mean energy is 31 meV. That makes the band 0.12 eV wide at half its height in the cold, and 0.16 eV at 300 K. The two states' parabolas cross 3.6 eV up, which is the classical barrier to capture without light. Any error in HSE06's gap passes into these energies. Stiff modes rule the phonons' mean energy, and far softer ones the atoms' motion, so that Huang–Rhys factor can't be trusted. This hybrid's light, as it's calculated here, wasn't checked against measurement. This capture's relaxation rests on one k-point in the first supercell, and has no usable check on more. ", "The search can miss holes that are trapped on separate anions, and the hybrid was given a further start for them only where its notes say so, on one choice of atoms. So a state with several holes may lie lower than any here, by some tenths of an eV or more, which would move or add levels on the valence band's side."], "on DD-RSH-CAM": ["Our DFT code then relaxed the perfect cell and six of the defect's structures in DD-RSH-CAM, on the same lattice but without dispersion forces. The perfect cell's atoms moved by up to 0.01 Å, which gained 0.02 eV, and the defect's structures were given the same moves beforehand. The valence-band top and the gap of 1.51 eV are DD-RSH-CAM's by our DFT code for the crystal's own cell, whose atoms were relaxed likewise, but on a k-mesh and with its symmetry kept. That widened the gap by 0.01 eV. DD-RSH-CAM's share of exact exchange falls from 100% at short range to 8% at long range, which is the inverse of the crystal's electronic permittivity, and is half way between at 0.4 Å. Where a band edge is made of d levels whose shell isn't full, DD-RSH-CAM's gap can be far too wide: by 1 to 3 eV in the monoxides from MnO to NiO (Liu et al., 2020, J. Phys.: Condens. Matter 32, 015502). In our tests it is 0.7 eV too wide in TiO₂, whose shell is empty, and in LiCoO₂, whose cobalt has no moment, it is 6.5 eV where HSE06 gives 4.2.", "At each structure's end our DFT code searched for a lower electronic state, with the net spin free. The atoms were held in that search, so it can miss a state that is lower only once they have moved. For the states that count it found none more than 0.03 eV lower.", "With r²SCAN+rVV10, VASP also relaxed the states that are stable or nearly so in a larger supercell, of 114 atoms whose images lie 14.4 Å apart, and corrected them likewise. That changed their energies by −0.08 eV at +1, −0.03 eV at 0 and −0.07 eV at −1. In that cell they and the perfect crystal were last relaxed with four k-points in place of one, which by itself changed their energies by up to 0.01 eV, except that a state with a trapped or a widely spread carrier kept one, and takes that change from a state without it. DD-RSH-CAM wasn't run in that cell, and its energies at those charges are given the same changes. Any other charge takes the change of the nearest one that was repeated.", "As the Fermi level rises through the gap, the defect's charge goes from 0 to −1. (0/−1) lies 0.41 eV above the valence-band top and 1.10 eV below the conduction-band bottom. No positive state was found to be stable in the gap (though the crossing (+1/0) lies only 0.06 eV inside the valence band).", "Counting from the valence-band top, the study from r²SCAN+rVV10's energies, in HSE06's gap of 1.5 eV, has (+1/0) at 0.10 eV; (0/−1) at 0.24 eV. That puts (+1/0) 1.41 eV and (0/−1) 1.27 eV below HSE06's conduction-band bottom.", "At a charge of −1, it has 1 Se at 2.05 Å and 3 W at 2.36 Å, and one Se atom has moved 1.3 Å away from it, and two Se have formed a bond of 2.85 Å. At a charge of 0, with one unpaired electron and 41% of the atoms' spin on one Se, it has 1 Se at 2.08 Å and 3 W at 2.34 to 2.37 Å, and one Se atom has moved 1.3 Å away from it, and two Se have formed a bond of 2.73 Å.", "At a charge of +1 it can rearrange, but the best such structure that was found misses being stable by 0.06 eV where it comes nearest: it has 1 Se at 2.08 Å and 3 W at 2.29 to 2.46 Å, and one Se atom has moved 1.3 Å away from it, and two Se have formed a bond of 2.71 Å.", "The defect's own relaxation in DD-RSH-CAM gained 0.01 eV at +1, 0.01 eV at 0, 0.01 eV at −1, 0.01 eV at −2 and 0.01 eV at −3.", "At a charge of 0 the defect can capture an electron from the conduction-band bottom, which frees 1.10 eV. The atoms then move, by 2.6 amu^½ Å in mass-weighted distance, and give 0.08 eV to phonons, so the emission peaks at 1.02 eV. They relax too little within the cell for the phonons' energy to be told from noise, but by a classical estimate the band is 0.15 eV wide at half its height at 300 K. As it came, that energy is 29 meV, for a Huang–Rhys factor of 2.6, which is only for information. The two states' parabolas cross 3.4 eV up, which is the classical barrier to capture without light. Any error in DD-RSH-CAM's gap passes into these energies. With so little relaxation the barrier can't be told from noise either. This hybrid's light, as it's calculated here, wasn't checked against measurement. This capture's relaxation rests on one k-point in the first supercell, and has no usable check on more. ", "The search can miss holes that are trapped on separate anions, and the hybrid was given a further start for them only where its notes say so, on one choice of atoms. So a state with several holes may lie lower than any here, by some tenths of an eV or more, which would move or add levels on the valence band's side."]}, "run_times": ["HSE06 single point, with a search for lower states, in our DFT code, 2 runs (54 to 55 atoms): 154 to 301 s each on 8 vCPUs (AMD EPYC).", "HSE06 relaxation, with a search for lower states, in our DFT code (54 atoms): 198 s on 8 vCPUs (AMD EPYC).", "HSE06 band edges of the host in our DFT code (6 atoms): 7 s on 16 vCPUs (AMD EPYC).", "HSE06 relaxation of the host's own cell in our DFT code (6 atoms): 26 s on 8 vCPUs (Intel Xeon).", "HSE06 band edges of the host in our DFT code (6 atoms): 41 s on 8 vCPUs (Intel Xeon).", "HSE06 relaxation, with a search for lower states, in our DFT code, 6 runs (55 atoms): 15 to 34 s each on one H200.", "DD-RSH-CAM single point, with a search for lower states, in our DFT code, 2 runs (54 to 55 atoms): 241 to 548 s each on 8 vCPUs (AMD EPYC).", "DD-RSH-CAM relaxation, with a search for lower states, in our DFT code (54 atoms): 205 s on 8 vCPUs (AMD EPYC).", "DD-RSH-CAM band edges of the host in our DFT code (6 atoms): 7 s on 16 vCPUs (AMD EPYC).", "DD-RSH-CAM relaxation of the host's own cell in our DFT code (6 atoms): 17 s on 8 vCPUs (Intel Xeon).", "DD-RSH-CAM band edges of the host in our DFT code (6 atoms): 17 s on 8 vCPUs (AMD EPYC).", "DD-RSH-CAM relaxation, with a search for lower states, in our DFT code, 6 runs (55 atoms): 25 to 65 s each on one H200.", "HSE06 single point of a reference in our DFT code (4 atoms): 23 s on 8 vCPUs (Intel Xeon).", "r²SCAN+rVV10 single point, with a search for lower states, in our DFT code, 4 runs (54 to 55 atoms): 61 to 220 s each on 8 vCPUs (AMD EPYC, Intel Xeon).", "r²SCAN+rVV10 single point of a reference in our DFT code (4 atoms): 10 s on 8 vCPUs (Intel Xeon)."]}